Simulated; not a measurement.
{"formula": "Ce(HCO2)3", "space_group": "R3m", "property": "phonon spectrum", "method": {"name": "harmonic phonons by finite displacements in r²SCAN+U", "program": "The DFT code for the forces and phonopy 4.13 for the interpolation, with our own scripts for the force constants and sums", "known_error": "In our tests of r²SCAN on magnetic insulators, mostly with a U, the highest optical frequency at Γ, without any longitudinal shift, was typically 1% from the measured one and at worst 35% (17 crystals), and the entropy, which lacks the spins' part, up to 22% too low (4)."}, "notes": ["The force constants are from frozen waves at 4 distinct wavevectors, on a superlattice that is at least 8 Å across.", "Its magnetic state has less symmetry than its space group, as has any distortion that comes with it, which can split modes, and where it makes two kinds of one named point, the softer is listed.", "The LO–TO splitting is from Born charges and ε∞ found by perturbation theory with PBEsol+U, on the crystal as relaxed in PBEsol+U, with a U of 4 eV on Ce, so the longitudinal modes and the highest frequency are less sure than the rest.", "On a superlattice under 10 Å across the displacements may be off by 5% or more, since it has few of the long waves on which they rest.", "The sums over the modes are given whether or not the crystal survives to each temperature, and leave out anharmonicity, thermal expansion and the spins' part.", "An instability between the calculated wavevectors could be missed, as could a weak one to a uniform strain.", "The Debye temperature is that of a Debye spectrum with the same mean frequency, and can lie far from the usual one, which rests on the sound waves.", "The dispersion's lines are in the reciprocal axes of the conventional cell, and run from Γ up to the wave that doubles the primitive cell. A point with * is interpolated, which is least sure for the lowest branches, and can make a real mode imaginary. At ζ = 0 the longitudinal modes have their shift for that direction. On a superlattice under 10 Å across, a low mode with * can be off by half or more, as one was in our test of HfVGe. The moments make some equivalent directions unlike. Each line is only one of those, and its indices don't say which.", "Wavevectors q are in the reciprocal axes of the conventional cell. After ≡ comes the shortest equivalent one.", "The remaining notes are on the crystal's structure and ground state.", "In our tests on UO₂, CeO₂ and CeF₃, the gap in r²SCAN+U was about 1 to 3 eV too narrow (against the measured gaps in Chen and Kaltsoyannis, J. Phys. Chem. C 126, 11426, 2022; Lukens et al., Chemical Science, 2023; and Itoh et al., Journal of Luminescence, 2009).", "r²SCAN+U can choose the wrong magnetic order, or give one to a crystal that really has none."], "caution": "Some of these results are doubtful; see the notes after them.", "structure": {"cell": {"a": 10.676, "c": 4.128}, "sites": [["Ce", "3a", 0, 0, 0], ["H", "9b", 0.1617, 0.8383, 0.461], ["C", "9b", 0.1804, 0.8196, 0.2085], ["O", "9b", 0.1345, 0.8655, 0.9859], ["O", "9b", 0.2482, 0.7518, 0.1637]], "relaxed_in": "r²SCAN+U (U = 1 eV on Ce)", "starting_structure": "a measured one from the Crystallography Open Database"}, "values": {"has_imaginary_modes": false, "highest_frequency_cm-1": 3030, "optical_frequencies_at_gamma_cm-1": [120, 120, 120, 152, 156, 156, 177, 177, 196, 219, 219, 240, 244, 244, 268, 270, 271, 271, 779, 779, 779, 1089, 1099, 1099, 1377, 1377, 1380, 1426, 1445, 1445, 1591, 1591, 1593, 3027, 3028, 3028], "frequencies_at_zone_boundary_cm-1": {"q = (0, 1/2, 1) ≡ (1/2, 1/2, 0)": [59, 69, 83, 100, 133, 139, 154, 160, 162, 174, 196, 204, 213, 231, 235, 249, 256, 266, 276, 281, 286, 777, 779, 782, 1092, 1096, 1099, 1374, 1376, 1384, 1430, 1441, 1455, 1582, 1593, 1690, 3027, 3028, 3028], "q = (1/2, 0, 1/2)": [79, 102, 118, 118, 131, 149, 165, 171, 181, 186, 195, 209, 216, 218, 223, 242, 243, 248, 266, 271, 313, 784, 785, 788, 1090, 1092, 1095, 1370, 1376, 1379, 1440, 1441, 1443, 1576, 1597, 1619, 3028, 3029, 3029], "q = (0, 0, 3/2) ≡ (0, 1, 1/2)": [89, 89, 90, 109, 132, 132, 148, 183, 183, 197, 208, 208, 217, 217, 223, 224, 244, 244, 271, 271, 313, 783, 783, 791, 1091, 1091, 1096, 1366, 1366, 1387, 1440, 1440, 1448, 1593, 1599, 1599, 3028, 3029, 3029]}, "dispersion_cm-1": {"(ζ, 0, 0)": {"ζ = 0": [0, 0, 0, 120, 120, 124, 152, 156, 158, 177, 178, 196, 219, 240, 243, 243, 268, 270, 270, 271, 316, 779, 779, 779, 1089, 1099, 1099, 1377, 1380, 1380, 1426, 1445, 1455, 1591, 1593, 1676, 3027, 3028, 3028], "ζ = 3/4*": [65, 67, 83, 98, 137, 139, 151, 154, 165, 166, 200, 207, 212, 229, 240, 255, 255, 264, 275, 277, 290, 776, 778, 783, 1092, 1096, 1099, 1374, 1376, 1385, 1431, 1439, 1455, 1586, 1590, 1690, 3027, 3028, 3029], "ζ = 3/2": [59, 69, 83, 100, 133, 139, 154, 160, 162, 174, 196, 204, 213, 231, 235, 249, 256, 266, 276, 281, 286, 777, 779, 782, 1092, 1096, 1099, 1374, 1376, 1384, 1430, 1441, 1455, 1582, 1593, 1690, 3027, 3028, 3028]}, "(ζ, ζ, 0)": {"ζ = 0": [0, 0, 0, 120, 120, 124, 152, 156, 158, 177, 178, 196, 219, 240, 243, 243, 268, 270, 270, 271, 316, 779, 779, 779, 1089, 1099, 1099, 1377, 1380, 1380, 1426, 1445, 1455, 1591, 1593, 1676, 3027, 3028, 3028], "ζ = 1/3*": [48, 65, 84, 94, 136, 138, 148, 161, 161, 173, 188, 204, 210, 226, 246, 251, 254, 266, 274, 277, 300, 775, 779, 783, 1091, 1097, 1099, 1374, 1377, 1384, 1429, 1442, 1455, 1585, 1593, 1687, 3027, 3028, 3028], "ζ = 1/2": [59, 69, 83, 100, 133, 139, 154, 160, 162, 174, 196, 204, 213, 231, 235, 249, 256, 266, 276, 281, 286, 777, 779, 782, 1092, 1096, 1099, 1374, 1376, 1384, 1430, 1441, 1455, 1582, 1593, 1690, 3027, 3028, 3028]}, "(0, 0, ζ)": {"ζ = 0": [0, 0, 0, 120, 120, 120, 156, 156, 177, 177, 196, 197, 219, 219, 243, 243, 248, 270, 271, 271, 286, 779, 779, 794, 1089, 1099, 1099, 1377, 1377, 1390, 1437, 1445, 1445, 1591, 1591, 1607, 3028, 3028, 3028], "ζ = 3/4*": [90, 95, 96, 115, 143, 143, 167, 167, 184, 189, 193, 195, 216, 222, 224, 244, 253, 255, 269, 270, 304, 780, 782, 783, 1093, 1094, 1095, 1374, 1376, 1383, 1436, 1436, 1453, 1580, 1580, 1669, 3028, 3028, 3029], "ζ = 3/2": [89, 89, 90, 109, 132, 132, 148, 183, 183, 197, 208, 208, 217, 217, 223, 224, 244, 244, 271, 271, 313, 783, 783, 791, 1091, 1091, 1096, 1366, 1366, 1387, 1440, 1440, 1448, 1593, 1599, 1599, 3028, 3029, 3029]}}, "density_of_states": {"bin_width_cm-1": 200, "percent_of_modes": [28, 26, 0, 8, 0, 8, 8, 13, 3, 0, 0, 0, 0, 0, 0, 8]}, "mean_frequency_cm-1": 820, "mean_frequency_by_element_cm-1": {"Ce": 134, "H": 1655, "C": 908, "O": 472}, "debye_temperature_of_the_mean_frequency_K": 1572, "widest_gap_cm-1": 1332, "branch_groups": [{"branches": 21, "range_cm-1": [0, 316], "kinetic_energy_percent": {"O": 61, "C": 17, "Ce": 14}}, {"branches": 3, "range_cm-1": [775, 794], "kinetic_energy_percent": {"O": 75, "C": 23}}, {"branches": 3, "range_cm-1": [1089, 1099], "kinetic_energy_percent": {"H": 59, "C": 36}}, {"branches": 3, "range_cm-1": [1366, 1390], "kinetic_energy_percent": {"O": 55, "C": 40}}, {"branches": 3, "range_cm-1": [1426, 1456], "kinetic_energy_percent": {"H": 79, "O": 17}}, {"branches": 3, "range_cm-1": [1576, 1695], "kinetic_energy_percent": {"C": 65, "O": 21, "H": 14}}, {"branches": 3, "range_cm-1": [3027, 3030], "kinetic_energy_percent": {"H": 92}}], "zero_point_energy_meV_per_atom": 152.4, "vibrational_free_energy_meV_per_atom": {"50 K": 152, "100 K": 151, "200 K": 142, "298 K": 128, "600 K": 58, "1000 K": -78}, "vibrational_entropy_J_per_K_mol_atoms": {"50 K": 1.2, "100 K": 4.7, "200 K": 11.5, "298 K": 16.5, "600 K": 27.5, "1000 K": 37.6}, "isochoric_heat_capacity_J_per_K_mol_atoms": {"50 K": 2.8, "100 K": 7.6, "200 K": 11.7, "298 K": 13.6, "600 K": 18.0, "1000 K": 21.1}, "isochoric_specific_heat_at_298_K_J_per_g_K": 0.644, "mean_on_site_force_constant_N_per_m": {"Ce": 188, "H": 222, "C": 926, "O": 414}, "rms_displacement_along_one_axis_at_298_K_Å": {"Ce": 0.077, "H": 0.216, "C": 0.113, "O": 0.121}, "rms_displacement_along_one_axis_at_0_K_Å": {"Ce": 0.034, "H": 0.152, "C": 0.065, "O": 0.068}, "rms_displacement_by_axis_at_298_K_Å": {"Ce": {"c": 0.074, "perpendicular to c": 0.079}, "H": {"c": 0.124, "perpendicular to c": 0.25}, "C": {"c": 0.093, "perpendicular to c": 0.122}, "O": {"c": 0.107, "perpendicular to c": 0.128}}}, "measured": ["Measured on CeH3(CO2)3 (R3m): highest zone-centre phonon 2910 cm⁻¹ (nanostructure, FT-IR absorption)."], "ground_state": {"method": "r²SCAN+U", "program": "dft", "energy_above_hull_meV_per_atom": 121, "magnetic_order": "ferromagnetic", "kind_of_order_is_decided_in_this_method": false}, "notes_on_the_results": {"notes": ["The optical frequencies at Γ are without the shift of the longitudinal modes, which takes none above the highest.", "The zone's boundary is listed only where a wave doubles the cell. The softest mode there has 70% of its kinetic energy on Ce and 24% on O.", "The forces are those of its calculated ferromagnetic order at 0 K.", "Its d or f orbitals are ordered, and how its modes split depends on which of their states the search found.", "The remaining notes are on the crystal's structure and ground state.", "The magnetic order is undecided, since the lowest states are too close to rank with confidence.", "The gap depends on the order: in r²SCAN+U and on the same k-points, another state, with opposed spins and no net moment, has a gap that is 0.07 eV wider."]}, "run_times": {"this_property": ["r²SCAN+U single point, 118 runs (spin-polarised): from 31 s (13 atoms, 216 k-points) to 4.7 min (26 atoms, 108 k-points) on 16 vCPUs, summing to 4.2 h.", "PBEsol+U single point, 4 runs (13 atoms, spin-polarised): from 5 s (54 k-points, light settings) to 42 s (112 k-points) on 4 vCPUs, summing to 64 s.", "PBEsol+U single point (13 atoms, 112 k-points, spin-polarised): 32 s on 16 vCPUs (Intel Xeon).", "PBEsol+U search for the lowest filling of the orbitals, 2 runs (13 atoms, 20 k-points, spin-polarised, light settings): 4 to 32 s each on 4 vCPUs (AMD EPYC).", "PBEsol+U relaxation, 2 runs (13 atoms, spin-polarised): 27 s (320 k-points, 2 steps) and 70 s (112 k-points, 14 steps) on 16 vCPUs.", "PBEsol+U single point with band energies (13 atoms, 320 k-points, bands at 80 k-points, spin-polarised): 23 s on 16 vCPUs (Intel Xeon).", "PBEsol+U single point with band energies (13 atoms, 320 k-points, bands at 10 k-points, spin-polarised): 25 s on 4 vCPUs (AMD EPYC).", "PBEsol+U DFPT permittivity and Born charges with their ground state (13 atoms, 112 k-points, spin-polarised): 1.9 min on 16 vCPUs (Intel Xeon).", "phonopy, phonon spectrum and thermal properties from given force constants (13 atoms): 19 s on 4 vCPUs (Intel Xeon).", "phonopy, phonon density of states from given force constants (13 atoms): 10 s on 4 vCPUs (Intel Xeon).", "phonopy, phonon dispersion from given force constants (13 atoms): 1 s on 4 vCPUs (Intel Xeon).", "Together these used 69 vCPU-hours."]}}